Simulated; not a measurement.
{"material": "amorphous SiO₂/largely crystalline HfO₂ with an oxide layer of 75% Mg and 25% B", "family": "dipole layers between amorphous silica and largely crystalline hafnia", "design": {"dopant": "Mg", "codopant": "B", "share": 25}, "added_cations_1e14_per_cm2": {"B": 1.81, "Mg": 5.44}, "method": "Learned potentials made this structure. NEP89 quenched the two films, and PET-MAD relaxed them, and then, with every mass set to 25 u, melted the middle of the stack at 5000 K, held it at 3200 K for 4.5 ps, cooled it to 1400 K in 9 ps and then to 100 K, and relaxed it. r²SCAN at 500 eV (PAW, Γ point, dipole correction) then relaxed it for up to 12 steps, towards 0.12 eV/Å. Atoms tagged 0 stayed where the potentials put them, and those tagged 2 moved as one body. The undoped stacks' and crystalline oxides' values were calculated beforehand in the DFT code, with the same PAW files. A threshold shift is the vacuum step of a blank, which is the same stack with a layer of HfO₂, less this stack's.", "check_against_measurements": "This method missed its check: for six elements, differences between mean shifts were 0.32 V off, where 0.25 was allowed and predicting no change gives 0.44. That supports a large change's direction, and not its size. The other quantities are unchecked.", "limits": "There is no silicon channel, gate metal or fixed charge, and the layer was put at the interface by hand. The potentials have no explicit long-range electrostatics. PET-MAD's energies favour large dipoles more than r²SCAN's do, so it probably exaggerates differences between layers. The slab's free faces can set its gap. The melt's height is fixed by an assumed volume for each oxide, which the added thickness mostly repeats.", "note": "This is one small glass. Its step scatters from glass to glass by 0.6 to 1.2 V, depending on the layer, so only the mean of many is a prediction. A state's shares are as the DFT code divides it among the atoms, and another division would give other shares.", "zero_of_the_shifts": "The blank only adds HfO₂ to HfO₂, which should shift nothing, yet its vacuum step lies 0.26 ± 0.05 V from that of the stack with no layer, for an unknown cause. So the zero of these shifts is unsure by about that much, and those from the blank were mostly more negative than the measured ones. This layer's mean shift is negative from the blank and positive from the stack with no layer, so the calculation doesn't show which way it moves a threshold.", "threshold_shift_of_all_cells_V": {"mean": -0.248, "standard_error": 0.075, "cells": 127, "mean_from_the_stack_with_no_layer": 0.017}, "r2SCAN": {"vacuum_step_hafnia_less_silica_eV": -0.834, "slab_gap_eV": 4.272, "highest_filled_state_shares": {"Si": 0.0, "O": 0.96, "Hf": 0.04, "Mg": 0.0, "B": 0.0}, "lowest_empty_state_shares": {"Si": 0.0, "O": 0.38, "Hf": 0.62, "Mg": 0.0, "B": 0.0}, "threshold_shift_V": -0.961, "largest_force_left_eV_per_angstrom": 0.937, "dopants": {"B": {"effective_coordination_number": 2.96, "oxygen_bond_angstrom": 1.376, "share_of_its_oxygens_on_Si": 0.2, "share_of_its_oxygens_on_Hf": 0.4}, "Mg": {"effective_coordination_number": 3.89, "oxygen_bond_angstrom": 2.003, "share_of_its_oxygens_on_Si": 0.41, "share_of_its_oxygens_on_Hf": 0.65}}, "Si_O_Si_bridges": 43, "oxygens_on_one_Si": 10, "O_O_bonds": 0}, "structure_from_the_learned_potentials": {"cell_angstrom": [10.5, 10.5, 28.0], "elements": "Si O O Si O O Si O O O O O O O O O O O Si Si O Si O O O O Si Si O O Si O O Si Si O Si O Si Si O O O O Si Si O O O O O O O Si Si O O O Si Si Si O O Si O O O Si O O O Si O O O O Hf O O O O Hf O O O O Hf O O O O O O Hf O Hf O O Hf O O O O Hf Hf Hf Hf Hf O Hf Hf Hf Hf O Hf Hf Hf O Hf O O O O Hf O Hf O O O O O O O O O O Hf O O Hf O Hf O O O Mg O B O Mg Mg O O O Mg O Mg O O Mg B", "tags": "00100110100011011001000010011011101100100111100001101101110010010111010111121121111211222212122221221222112121112122112211122111221212221122211211111111111111111", "positions_angstrom": [[9.808, 4.388, 5.988], [6.827, 3.411, 7.782], [9.439, 6.271, 11.805], [0.954, 9.727, 6.436], [6.502, 7.398, 5.44], [4.935, 6.879, 9.858], [2.925, 4.432, 8.995], [2.878, 5.903, 8.344], [8.633, 7.538, 9.749], [0.759, 0.532, 5.45], [5.803, 4.938, 5.992], [9.678, 7.114, 7.444], [4.974, 5.618, 12.126], [5.485, 2.9, 12.065], [9.866, 4.404, 7.603], [2.906, 8.303, 9.123], [6.955, 0.576, 11.561], [4.779, 7.23, 7.277], [6.358, 0.833, 6.424], [8.693, 0.373, 11.304], [8.28, 4.0, 5.594], [10.03, 7.358, 5.88], [0.396, 3.266, 5.495], [7.738, 0.859, 7.322], [6.381, 4.434, 10.234], [0.888, 8.255, 5.754], [6.811, 3.658, 6.186], [9.967, 6.897, 10.446], [2.181, 9.893, 11.05], [4.859, 0.7, 7.14], [0.22, 4.36, 8.922], [3.036, 7.375, 11.552], [7.275, 4.597, 12.879], [3.263, 0.778, 7.574], [5.848, 3.456, 9.041], [2.618, 4.308, 10.624], [3.914, 7.117, 8.62], [10.159, 9.804, 7.458], [5.739, 1.59, 11.154], [6.037, 6.415, 6.635], [4.265, 3.652, 8.601], [0.869, 3.704, 12.767], [5.934, 1.947, 9.616], [1.615, 3.77, 8.374], [4.656, 7.076, 11.476], [0.844, 1.93, 6.3], [7.196, 6.24, 7.794], [6.655, 10.052, 5.442], [10.175, 5.834, 5.314], [1.957, 1.868, 11.415], [0.242, 5.853, 9.499], [2.39, 1.992, 6.863], [0.59, 8.042, 10.668], [2.931, 0.745, 10.713], [7.415, 8.677, 5.837], [5.466, 8.297, 12.108], [0.033, 3.521, 10.335], [3.117, 1.023, 9.157], [9.21, 0.554, 7.969], [8.287, 7.394, 8.212], [1.408, 3.42, 11.272], [6.299, 2.237, 5.579], [8.869, 8.301, 5.192], [2.168, 8.348, 10.586], [10.222, 1.77, 7.5], [1.557, 8.031, 15.806], [4.414, 0.676, 11.371], [6.044, 4.438, 11.865], [7.6, 8.695, 7.479], [8.963, 0.372, 9.627], [2.43, 9.941, 7.104], [2.068, 7.734, 14.275], [9.425, 4.919, 14.285], [2.456, 9.177, 13.667], [6.358, 5.053, 19.035], [6.366, 8.918, 22.796], [8.266, 9.667, 18.542], [2.788, 10.222, 19.135], [2.868, 8.921, 22.798], [7.073, 0.791, 14.357], [9.777, 5.269, 19.17], [6.001, 9.885, 13.254], [5.691, 2.256, 17.922], [4.613, 6.516, 20.794], [9.595, 7.978, 18.25], [1.227, 0.427, 16.693], [4.611, 2.518, 22.37], [9.864, 6.479, 22.755], [1.115, 9.24, 20.985], [2.865, 3.666, 22.808], [9.38, 8.214, 15.073], [6.362, 1.225, 22.741], [3.234, 6.651, 14.594], [2.865, 10.355, 21.265], [1.107, 1.27, 20.785], [6.367, 10.356, 21.268], [4.611, 1.265, 20.784], [8.708, 5.792, 16.765], [9.866, 10.36, 21.271], [9.866, 8.923, 22.803], [6.436, 10.336, 19.19], [4.616, 9.238, 20.979], [8.115, 1.269, 20.789], [4.616, 7.772, 22.375], [1.317, 1.163, 18.542], [7.986, 6.162, 18.601], [1.112, 2.518, 22.375], [4.604, 0.578, 18.514], [6.36, 3.666, 22.798], [7.628, 4.977, 15.099], [6.665, 1.392, 16.211], [5.96, 8.113, 16.388], [8.118, 7.772, 22.375], [6.278, 6.318, 15.702], [6.363, 5.106, 21.274], [2.864, 5.107, 21.28], [4.546, 3.872, 18.474], [6.713, 8.803, 14.665], [1.116, 7.774, 22.38], [9.863, 1.227, 22.746], [1.034, 5.287, 16.232], [4.314, 0.077, 14.015], [7.123, 7.96, 18.032], [9.865, 5.109, 21.281], [8.118, 6.518, 20.793], [0.988, 4.726, 18.275], [10.077, 10.396, 19.15], [2.794, 4.781, 19.19], [8.116, 3.992, 20.988], [8.119, 9.241, 20.982], [3.218, 2.158, 18.434], [2.865, 6.479, 22.751], [0.886, 6.97, 13.511], [2.861, 1.224, 22.736], [1.114, 3.993, 20.993], [6.368, 6.476, 22.746], [10.297, 7.18, 16.476], [0.493, 2.865, 18.103], [4.61, 3.989, 20.983], [8.113, 2.52, 22.375], [9.862, 3.669, 22.807], [3.002, 6.486, 16.61], [8.132, 0.144, 16.835], [1.111, 6.52, 20.797], [4.012, 4.773, 16.877], [9.639, 7.825, 13.112], [9.411, 1.646, 11.965], [2.997, 10.368, 14.091], [4.211, 7.871, 17.179], [0.905, 8.124, 19.287], [9.223, 4.385, 12.415], [8.875, 9.541, 12.236], [10.302, 0.676, 14.748], [2.098, 0.872, 14.477], [0.833, 5.092, 14.249], [7.141, 3.274, 15.82], [8.662, 10.054, 14.88], [5.269, 10.424, 16.736], [1.468, 6.851, 18.004], [0.456, 1.546, 13.116], [0.989, 0.61, 15.392]]}, "structure_after_r2SCAN": {"cell_angstrom": [10.5, 10.5, 28.0], "elements": "Si O O Si O O Si O O O O O O O O O O O Si Si O Si O O O O Si Si O O Si O O Si Si O Si O Si Si O O O O Si Si O O O O O O O Si Si O O O Si Si Si O O Si O O O Si O O O Si O O O O Hf O O O O Hf O O O O Hf O O O O O O Hf O Hf O O Hf O O O O Hf Hf Hf Hf Hf O Hf Hf Hf Hf O Hf Hf Hf O Hf O O O O Hf O Hf O O O O O O O O O O Hf O O Hf O Hf O O O Mg O B O Mg Mg O O O Mg O Mg O O Mg B", "tags": "00100110100011011001000010011011101100100111100001101101110010010111010111121121111211222212122221221222112121112122112211122111221212221122211211111111111111111", "positions_angstrom": [[9.808, 4.388, 5.988], [6.827, 3.411, 7.782], [9.478, 6.218, 11.798], [0.954, 9.727, 6.436], [6.502, 7.398, 5.44], [4.97, 6.702, 9.781], [2.929, 4.434, 8.994], [2.878, 5.903, 8.344], [8.67, 7.537, 9.743], [0.759, 0.532, 5.45], [5.803, 4.938, 5.992], [9.678, 7.114, 7.444], [5.204, 5.601, 12.154], [5.478, 2.902, 12.108], [9.866, 4.404, 7.603], [2.996, 8.334, 9.181], [7.071, 0.743, 11.609], [4.779, 7.23, 7.277], [6.358, 0.833, 6.424], [8.718, 0.322, 11.231], [8.28, 4.0, 5.594], [10.03, 7.358, 5.88], [0.396, 3.266, 5.495], [7.738, 0.859, 7.322], [6.489, 4.35, 10.253], [0.888, 8.255, 5.754], [6.811, 3.658, 6.186], [9.998, 6.915, 10.475], [2.262, 9.827, 11.198], [4.859, 0.7, 7.14], [0.221, 4.354, 8.924], [3.196, 7.301, 11.532], [7.49, 4.37, 12.879], [3.263, 0.778, 7.574], [5.859, 3.426, 9.06], [2.63, 4.275, 10.619], [3.914, 7.117, 8.62], [10.159, 9.804, 7.458], [5.755, 1.584, 11.213], [6.037, 6.415, 6.635], [4.265, 3.652, 8.601], [0.926, 3.593, 12.741], [5.89, 1.923, 9.646], [1.618, 3.772, 8.371], [4.819, 6.99, 11.391], [0.844, 1.93, 6.3], [7.196, 6.24, 7.794], [6.655, 10.052, 5.442], [10.175, 5.834, 5.314], [2.028, 1.805, 11.384], [0.222, 5.832, 9.514], [2.39, 1.992, 6.863], [0.683, 7.999, 10.654], [3.004, 0.658, 10.728], [7.415, 8.677, 5.837], [5.731, 8.216, 11.827], [0.057, 3.473, 10.329], [3.116, 0.925, 9.166], [9.21, 0.554, 7.969], [8.287, 7.394, 8.212], [1.447, 3.34, 11.24], [6.299, 2.237, 5.579], [8.869, 8.301, 5.192], [2.257, 8.293, 10.654], [10.222, 1.77, 7.5], [1.923, 7.501, 15.824], [4.457, 0.646, 11.39], [6.205, 4.361, 11.893], [7.6, 8.695, 7.479], [8.953, 0.375, 9.583], [2.43, 9.941, 7.104], [2.415, 7.345, 14.265], [9.698, 5.124, 14.227], [3.27, 8.638, 13.877], [6.782, 4.474, 19.014], [6.826, 8.305, 22.773], [8.71, 9.098, 18.564], [3.277, 9.643, 19.105], [3.328, 8.308, 22.775], [7.748, 0.15, 14.46], [10.215, 4.673, 19.124], [6.747, 9.406, 13.106], [6.114, 1.706, 17.869], [5.072, 5.902, 20.771], [10.03, 7.364, 18.347], [1.816, -0.076, 16.607], [5.071, 1.905, 22.347], [10.324, 5.866, 22.732], [1.574, 8.627, 20.962], [3.324, 3.053, 22.785], [9.755, 7.864, 15.377], [6.822, 0.612, 22.718], [3.265, 5.932, 14.46], [3.325, 9.742, 21.242], [1.566, 0.657, 20.762], [6.826, 9.743, 21.245], [5.07, 0.652, 20.761], [9.068, 5.242, 16.782], [10.326, 9.747, 21.248], [10.326, 8.31, 22.78], [6.878, 9.755, 19.182], [5.075, 8.625, 20.956], [8.575, 0.656, 20.766], [5.076, 7.159, 22.352], [1.78, 0.548, 18.5], [8.382, 5.62, 18.618], [1.572, 1.905, 22.352], [5.074, 0.024, 18.493], [6.819, 3.053, 22.775], [7.947, 4.56, 15.146], [7.152, 0.878, 16.209], [6.381, 7.66, 16.268], [8.577, 7.159, 22.352], [6.557, 5.747, 15.746], [6.822, 4.493, 21.251], [3.323, 4.494, 21.257], [4.954, 3.316, 18.437], [7.122, 8.028, 14.423], [1.575, 7.161, 22.357], [10.322, 0.614, 22.722], [1.33, 4.722, 16.21], [5.022, -0.247, 13.855], [7.566, 7.428, 17.934], [10.324, 4.496, 21.258], [8.578, 5.905, 20.77], [1.411, 4.098, 18.246], [10.563, 9.788, 19.113], [3.225, 4.196, 19.176], [8.575, 3.379, 20.965], [8.578, 8.628, 20.96], [3.669, 1.591, 18.454], [3.325, 5.866, 22.728], [1.142, 6.852, 13.433], [3.32, 0.611, 22.713], [1.574, 3.38, 20.97], [6.828, 5.863, 22.722], [10.703, 6.602, 16.57], [0.938, 2.245, 18.077], [5.07, 3.376, 20.96], [8.572, 1.907, 22.352], [10.322, 3.056, 22.784], [3.384, 5.885, 16.505], [8.65, -0.255, 16.962], [1.57, 5.908, 20.774], [4.348, 4.162, 16.824], [9.722, 7.046, 13.564], [9.671, 1.353, 11.95], [3.738, 9.931, 14.076], [4.591, 7.326, 16.894], [1.344, 7.442, 19.328], [9.431, 4.339, 12.376], [8.598, 9.375, 11.987], [10.958, 0.291, 14.656], [2.777, 0.392, 14.43], [1.252, 4.889, 14.178], [7.633, 2.748, 15.698], [9.385, 9.755, 15.145], [5.813, 9.824, 16.707], [1.931, 6.252, 17.973], [0.75, 1.198, 12.981], [1.673, 0.167, 15.288]]}, "run_times": ["melt and quench of 2 cells with the learned potential PET-MAD, 64 runs (161 atoms): 2,740 to 5,607 s each on 4 vCPUs (AMD EPYC, Intel Xeon).", "r²SCAN relaxation, 128 runs (161 atoms): 110 to 922 s each on 16 vCPUs (AMD EPYC, Intel Xeon).", "HSE06 single point, 4 runs (161 atoms): 529 to 701 s each on 16 vCPUs (AMD EPYC, Intel Xeon)."]}